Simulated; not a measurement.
{"formula": "KMnGeF5", "space_group": "C2/c", "property": "orbital make-up of the electronic states", "method": {"name": "r²SCAN+U (U = 1.7 eV on Mn), with Löwdin's projections of the states", "program": "our DFT code", "known_error": "In our tests on eleven compounds of Cr to Ni, VASP's U, which acts on other orbitals than our DFT code's, gave the d states 1 to 9 points more of the valence edge, in one made the lowest empty state another band's, and moved the d states' centre up by up to 0.4 eV and the anion's p down by up to 0.6 in the five where those were compared, while another choice of orbitals often changes a share by 10 to 60% of itself."}, "notes": ["Our DFT code projects the states on free atoms' orbitals, made orthogonal by Löwdin's method, and our own script averages over energy, so counts and shares are approximate.", "A shell's centre is the mean energy of the middle 80% of its filled states, over all its element's atoms, and its marks are the means around their 10% and 90% points. Its count includes its share of the bonds, so a formally empty shell has one too.", "What a shell has below the lowest energy that is counted, as in the 2s bands of N, O and F, is left out, so its count can be short.", "Energies are from the valence-band top, and states are counted down to −12 eV, or −17 for K 3p and Ge 4s. A shell may have gaps between its marks, so its centre is a mean and needn't be a level. Weight in a distant band can pull a mark far out, and the centre too.", "The U lowers the filled states of the shell that it acts on and raises the empty ones, so these figures depend on its size.", "The shares of the highest filled and the lowest empty state are means over any states that are degenerate with them. Those within 0.3 eV can differ, since a flatter band nearby can outweigh that state.", "The rest of the states lies in shells that aren't named, such as most elements' outer s, or in no orbital, as between the atoms. Most metals' empty p shells aren't projected on, so their neighbours' counts and shares take in part of that weight.", "The remaining notes are on the crystal's structure and ground state.", "In our tests on five chlorides and bromides, the gap in r²SCAN with a U was up to 1.5 eV too narrow. We have tested no fluoride, whose gap may be several eV too narrow.", "r²SCAN+U can choose the wrong magnetic order, or give one to a crystal that really has none."], "values": {"filled_shells": {"K 3p": {"electrons_per_atom": 6.0, "centre_eV": -11.71, "lower_mark_eV": -11.8, "upper_mark_eV": -11.7}, "Mn 3d": {"electrons_per_atom": 5.1, "centre_eV": -1.86, "lower_mark_eV": -4.7, "upper_mark_eV": -0.2}, "Ge 4s": {"electrons_per_atom": 1.7, "centre_eV": -4.41, "lower_mark_eV": -8.4, "upper_mark_eV": -0.3}, "Ge 4p": {"electrons_per_atom": 0.9, "centre_eV": -4.75, "lower_mark_eV": -5.9, "upper_mark_eV": -1.0}, "F 2p": {"electrons_per_atom": 5.7, "centre_eV": -4.12, "lower_mark_eV": -5.9, "upper_mark_eV": -2.3}}, "shares_within_0.3_eV_of_the_valence_band_top_percent": {"Mn 3d": 45, "F 2p": 36, "Ge 4s": 13, "Ge 4p": 3, "the rest": 2}, "shares_within_0.3_eV_of_the_conduction_band_bottom_percent": {"Ge 4p": 75, "F 2p": 14, "Mn 3d": 1, "the rest": 10}, "shares_of_the_highest_filled_state_percent": {"Mn 3d": 46, "F 2p": 37, "Ge 4s": 12, "Ge 4p": 4, "the rest": 2}, "shares_of_the_lowest_empty_state_percent": {"Ge 4p": 74, "F 2p": 14, "Mn 3d": 3, "the rest": 9}}, "structure": {"cell": {"a": 7.903, "b": 9.429, "c": 7.989, "beta": 114.92}, "sites": [["K", "4e", 0, 0.069, 0.25], ["Mn", "4c", 0.25, 0.25, 0], ["Ge", "4e", 0, 0.4774, 0.25], ["F", "4e", 0, 0.7822, 0.25], ["F", "8f", 0.0672, 0.3288, 0.126], ["F", "8f", 0.2118, 0.0387, 0.0634]], "relaxed_in": "r²SCAN+U (U = 1.7 eV on Mn)", "starting_structure": "a calculated one from the Alexandria database"}, "ground_state": {"method": "r²SCAN+U", "program": "our DFT code", "energy_above_hull_meV_per_atom": 182, "magnetic_order": "antiferromagnetic"}, "notes_on_the_results": {"notes": ["The highest energy at which K 3p holds most of the states is −11.66 eV, and the next band begins 3.20 eV above that."]}, "run_times": {"this_property": ["Our DFT code, r²SCAN+U single point with density of states (16 atoms, 100 k-points, 800-point k-mesh for the density of states, spin-polarised): 2.2 min on 16 vCPUs (Intel Xeon)."]}}